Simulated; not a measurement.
{"formula": "CuC3N2H4Cl3", "space_group": "P-1", "property": "Bader charges", "method": {"name": "r²SCAN+rVV10, with Bader's analysis of the density", "program": "our DFT code", "known_error": "In our tests on over 100 crystals, our DFT code's and VASP's mean charges of an element differed by 0.01 e in the median, and by about 0.3 e at most, in perchlorates, where our DFT code's match a calculation with all the electrons."}, "notes": ["Sites are numbered by element in the order of the structure's list, and are given only where an element's atoms differ by 0.05 e or more.", "A Bader charge is not an oxidation state: in a salt it's usually smaller, and in an alloy it also counts how the atoms share the space.", "Our own script averages the atoms' charges, and gives any maximum of the density on a bond between two like atoms of a non-metal or metalloid to those atoms.", "The remaining notes are on the crystal's structure and ground state.", "r²SCAN binds monovalent Cu in halides too weakly against divalent Cu and the metal, by 0.3 to 0.5 eV for each Cu atom in our tests against measurement. So it makes the real CuCl, CuBr and CuI unstable, and halides with less Cu too stable.", "Without a U, the gap in r²SCAN+rVV10 of a compound with moments on an open d shell can be several times too narrow.", "r²SCAN+rVV10 can choose the wrong magnetic order, or give one to a crystal that really has none."], "values": {"mean_charges_e": {"Cu": 1.01, "C": 0.34, "N": -0.84, "H": 0.37, "Cl": -0.6}, "charges_of_unlike_sites_e": {"C1": 0.47, "C2": 0.05, "C3": 0.49, "H1": 0.19, "H2": 0.54, "H3": 0.19, "H4": 0.55, "Cl1": -0.62, "Cl2": -0.56, "Cl3": -0.62}, "mean_basin_volumes_Å3": {"Cu": 11.2, "C": 9.8, "N": 12.6, "H": 3.5, "Cl": 27.9}}, "structure": {"cell": {"a": 3.779, "b": 9.146, "c": 10.671, "alpha": 113.25, "beta": 95.5, "gamma": 100.26}, "sites": [["Cu", "2i", 0.1837, 0.1029, 0.4054], ["C", "2i", 0.0055, 0.52, 0.1865], ["C", "2i", 0.0733, 0.5393, 0.9579], ["C", "2i", 0.3232, 0.6907, 0.0035], ["N", "2i", 0.1862, 0.5902, 0.778], ["N", "2i", 0.3834, 0.7169, 0.8924], ["H", "2i", 0.1814, 0.6317, 0.265], ["H", "2i", 0.1939, 0.5943, 0.6829], ["H", "2i", 0.4588, 0.7801, 0.1059], ["H", "2i", 0.55, 0.8139, 0.8829], ["Cl", "2i", 0.0783, 0.0404, 0.1771], ["Cl", "2i", 0.2688, 0.1238, 0.6308], ["Cl", "2i", 0.3103, 0.6927, 0.5372]], "relaxed_in": "r²SCAN+rVV10", "starting_structure": "a measured one from the Crystallography Open Database"}, "ground_state": {"method": "r²SCAN+rVV10", "program": "our DFT code", "energy_above_hull_meV_per_atom": 180, "magnetic_order": "antiferromagnetic"}, "run_times": {"this_property": ["Our DFT code, r²SCAN+rVV10 single point with Bader charges (26 atoms, 144 k-points, spin-polarised): 93 s on 16 vCPUs (AMD EPYC)."]}}